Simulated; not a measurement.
{"formula": "Nb2NiS4", "space_group": "Pnnm", "property": "magnetic moments under pressure", "method": {"name": "r²SCAN, from cells of slightly less and more volume with the shape and atoms relaxed, at 0 K", "program": "dft", "known_error": "In our tests of r²SCAN on three strongly magnetic metals, the net moment's fall with pressure was within 12% of the measured one in two of them, but three times too small in YFe₂, and in 29 crystals whose d ln m/d ln V was 1 or more, another meta-GGA found no magnetic order in half, and typically differed by a factor of two in the rest."}, "notes": ["The remaining notes are on the crystal's structure and ground state.", "r²SCAN can give a metal moments that are too large, or that the real one lacks, and can choose the wrong order."], "caution": "The crystal's structure or ground state is in some doubt; see the notes after the results.", "values": {"log_moment_slope_with_log_volume": 0.56, "hydrostatic_bulk_modulus_GPa": 103}, "structure": {"cell": {"a": 5.78, "b": 11.955, "c": 3.369}, "sites": [["Ni", "2a", 0, 0, 0], ["Nb", "4g", 0.0048, 0.2529, 0], ["S", "4g", 0.3281, 0.8803, 0], ["S", "4g", 0.3294, 0.6184, 0]], "relaxed_in": "r²SCAN", "starting_structure": "a guess, made by putting other elements into another crystal's structure, and relaxing or resizing it with learned potentials"}, "ground_state": {"method": "r²SCAN", "program": "dft", "energy_above_hull_meV_per_atom": 0, "magnetic_order": "antiferromagnetic"}, "notes_on_the_results": {"notes": ["With 2% less and more volume (steps of 0.02 in ln V), and the shape and atoms relaxed, in the same magnetic order, the pressure changes by +2.17 and −1.96 GPa, which is a bulk modulus of 103 GPa. Each 1% of volume changes a by 0.28%, b by 0.46% and c by 0.25%.", "The integral of the spin density's size, which is 0.24 μB per atom, changes by −1.20% when squeezed and by +1.02% when stretched, so d ln m/d ln V is 0.56.", "The remaining notes are on the crystal's structure and ground state.", "The ground state's bands, in r²SCAN, touch or overlap only slightly, and that functional can close a real gap."]}, "run_times": {"this_property": ["r²SCAN relaxation in a fixed cell, 6 runs (28 atoms, 180 k-points, spin-polarised): from 83 s to 2.2 min (both of those: 4 steps) on 16 vCPUs (AMD EPYC), summing to 10 min."]}}